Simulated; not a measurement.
{"formula": "Sc12TiIn3", "space_group": "P4/mmm", "property": "magnetic moments under pressure", "method": {"name": "r²SCAN, from cells of slightly less and more volume with the shape and atoms relaxed, at 0 K", "program": "dft", "known_error": "In our tests of r²SCAN on three strongly magnetic metals, the net moment's fall with pressure was within 12% of the measured one in two of them, but three times too small in YFe₂, and in 29 crystals whose d ln m/d ln V was 1 or more, another meta-GGA found no magnetic order in half, and typically differed by a factor of two in the rest."}, "notes": ["The remaining notes are on the crystal's structure and ground state.", "r²SCAN can give a metal moments that are too large, or that the real one lacks, and can choose the wrong order."], "values": {"log_moment_slope_with_log_volume": 0.7, "hydrostatic_bulk_modulus_GPa": 64.5}, "structure": {"cell": {"a": 4.508, "c": 18.217}, "sites": [["Sc", "1a", 0, 0, 0], ["Sc", "1b", 0, 0, 0.5], ["Sc", "2g", 0, 0, 0.2527], ["Sc", "4i", 0, 0.5, 0.1244], ["Sc", "4i", 0, 0.5, 0.3753], ["Ti", "1c", 0.5, 0.5, 0], ["In", "1d", 0.5, 0.5, 0.5], ["In", "2h", 0.5, 0.5, 0.2507]], "relaxed_in": "r²SCAN", "starting_structure": "a calculated one from the Alexandria database"}, "ground_state": {"method": "r²SCAN", "program": "dft", "energy_above_hull_meV_per_atom": 49, "magnetic_order": "ferrimagnetic"}, "notes_on_the_results": {"notes": ["With 2% less and more volume (steps of 0.02 in ln V), and the shape and atoms relaxed, in the same magnetic order, the pressure changes by +1.34 and −1.24 GPa, which is a bulk modulus of 64.5 GPa. Each 1% of volume changes a by 0.34% and c by 0.32%.", "The integral of the spin density's size, which is 0.46 μB per atom, changes by −1.46% when squeezed and by +1.34% when stretched, so d ln m/d ln V is 0.70. The net moment changes by −0.002 and +0.001 μB per formula unit."]}, "run_times": {"this_property": ["r²SCAN relaxation in a fixed cell, 7 runs (16 atoms, 256 k-points, spin-polarised): from 43 s (4 steps) to 2.0 min (3 steps) on 16 vCPUs, summing to 8.8 min."]}}